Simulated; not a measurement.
{"material": "amorphous SiO₂/largely crystalline HfO₂ with an oxide layer of 50% Ca and 50% Ta", "family": "dipole layers between amorphous silica and largely crystalline hafnia", "design": {"dopant": "Ta", "codopant": "Ca", "share": 50}, "added_cations_1e14_per_cm2": {"Ca": 3.63, "Ta": 3.63}, "method": "Learned potentials made this structure. NEP89 quenched the two films, and PET-MAD relaxed them, and then, with every mass set to 25 u, melted the middle of the stack at 5000 K, held it at 3200 K for 4.5 ps, cooled it to 1400 K in 9 ps and then to 100 K, and relaxed it. r²SCAN at 500 eV (PAW, Γ point, dipole correction) then relaxed it for up to 12 steps, towards 0.12 eV/Å. Atoms tagged 0 stayed where the potentials put them, and those tagged 2 moved as one body. The undoped stacks' and crystalline oxides' values were calculated beforehand in the DFT code, with the same PAW files. A threshold shift is the vacuum step of a blank, which is the same stack with a layer of HfO₂, less this stack's.", "check_against_measurements": "This method missed its check: for six elements, differences between mean shifts were 0.32 V off, where 0.25 was allowed and predicting no change gives 0.44. That supports a large change's direction, and not its size. The other quantities are unchecked. No measured shift was compared for Ca.", "limits": "There is no silicon channel, gate metal or fixed charge, and the layer was put at the interface by hand. The potentials have no explicit long-range electrostatics. PET-MAD's energies favour large dipoles more than r²SCAN's do, so it probably exaggerates differences between layers. The slab's free faces can set its gap. The melt's height is fixed by an assumed volume for each oxide, which the added thickness mostly repeats.", "note": "This is one small glass. Its step scatters from glass to glass by 0.6 to 1.2 V, depending on the layer, so only the mean of many is a prediction. A state's shares are as the DFT code divides it among the atoms, and another division would give other shares.", "zero_of_the_shifts": "The blank only adds HfO₂ to HfO₂, which should shift nothing, yet its vacuum step lies 0.26 ± 0.05 V from that of the stack with no layer, for an unknown cause. So the zero of these shifts is unsure by about that much, and those from the blank were mostly more negative than the measured ones.", "threshold_shift_of_all_cells_V": {"mean": -0.554, "standard_error": 0.076, "cells": 128, "mean_from_the_stack_with_no_layer": -0.289}, "r2SCAN": {"vacuum_step_hafnia_less_silica_eV": -1.616, "slab_gap_eV": 3.069, "highest_filled_state_shares": {"O": 0.94, "Si": 0.05, "Hf": 0.0, "Ta": 0.0, "Ca": 0.02}, "lowest_empty_state_shares": {"O": 0.45, "Si": 0.0, "Hf": 0.31, "Ta": 0.21, "Ca": 0.02}, "threshold_shift_V": 0.471, "largest_force_left_eV_per_angstrom": 0.083, "dopants": {"Ca": {"effective_coordination_number": 5.07, "oxygen_bond_angstrom": 2.372, "share_of_its_oxygens_on_Si": 0.44, "share_of_its_oxygens_on_Hf": 0.5}, "Ta": {"effective_coordination_number": 4.63, "oxygen_bond_angstrom": 1.916, "share_of_its_oxygens_on_Si": 0.33, "share_of_its_oxygens_on_Hf": 0.56}}, "Si_O_Si_bridges": 42, "oxygens_on_one_Si": 12, "O_O_bonds": 0}, "structure_from_the_learned_potentials": {"cell_angstrom": [10.5, 10.5, 29.0], "elements": "O O O O O O O O O Si O O Si Si O Si Si Si O O O O O O O Si O O O O O Si O O O O O O O O O O Si Si Si O Si O O O Si O O O Si Si O O Si Si Si O Si O Si Si O O Si O Si Si O Hf O O Hf Hf Hf O O Hf Hf O O O O Hf O O O O Hf Hf Hf Hf Hf O O O O Hf Hf O O O Hf O Hf O O O Hf Hf O O Hf O O Hf O Hf O O O Hf Hf O O O O O O Hf O O O O O O O O O O O Ta O Ca O Ta Ca O O O Ta O Ca O O Ca O Ta O O O O", "tags": "0110111011010100010100100010011100100001110011011111110100010000010011112111221212211112112211111122211222221222112122222212122111112212221211111111111111111111111111", "positions_angstrom": [[2.528, 2.356, 7.716], [4.219, 9.313, 12.399], [9.324, 0.426, 10.437], [9.384, 2.866, 5.443], [1.575, 2.214, 10.003], [1.38, 8.184, 19.059], [3.484, 4.654, 15.7], [5.701, 1.542, 8.101], [4.345, 2.031, 10.272], [2.334, 8.459, 9.604], [9.777, 0.232, 5.713], [2.414, 7.597, 10.984], [1.121, 2.605, 8.49], [6.751, 0.587, 13.423], [4.651, 5.591, 5.174], [5.046, 5.304, 8.328], [5.757, 1.38, 6.489], [9.983, 9.641, 9.693], [10.267, 6.33, 7.529], [5.186, 1.038, 13.291], [6.161, 8.542, 7.831], [0.676, 4.146, 8.334], [5.771, 7.244, 12.896], [8.3, 8.687, 6.162], [2.06, 7.514, 8.314], [2.782, 2.344, 6.098], [2.773, 0.919, 11.992], [6.246, 7.569, 5.388], [6.214, 5.723, 7.296], [9.515, 8.225, 10.371], [1.14, 9.582, 9.727], [1.659, 7.111, 12.351], [2.756, 3.814, 5.41], [6.211, 10.37, 6.014], [7.104, 2.035, 10.033], [10.495, 1.789, 7.649], [9.468, 9.701, 8.168], [2.093, 6.323, 6.004], [4.251, 1.66, 5.875], [3.826, 9.051, 9.262], [0.782, 0.843, 15.69], [6.029, 8.614, 10.552], [6.706, 8.83, 6.334], [8.045, 3.649, 6.03], [3.771, 0.229, 13.055], [2.911, 3.5, 11.923], [3.29, 5.213, 5.992], [8.231, 6.606, 11.972], [10.087, 3.302, 15.354], [4.867, 6.643, 9.234], [2.887, 2.173, 10.969], [5.549, 4.041, 9.191], [6.809, 9.451, 13.061], [0.303, 6.395, 11.807], [1.117, 7.121, 7.043], [8.433, 1.747, 10.936], [1.428, 1.684, 5.449], [7.371, 4.934, 5.202], [9.78, 4.975, 8.295], [0.526, 2.165, 14.723], [6.162, 5.963, 5.691], [6.855, 2.518, 6.053], [9.676, 9.382, 6.597], [8.59, 4.231, 7.47], [10.389, 1.69, 6.017], [5.243, 8.23, 9.155], [3.717, 4.89, 7.522], [0.492, 8.458, 6.352], [5.644, 8.652, 12.123], [9.29, 5.581, 9.733], [5.676, 2.437, 9.43], [9.476, 6.68, 10.913], [3.541, 9.078, 23.826], [2.653, 0.7, 16.304], [10.408, 2.761, 19.37], [3.824, 7.39, 19.112], [1.792, 2.678, 23.396], [1.793, 7.927, 23.394], [8.67, 6.548, 19.544], [7.044, 6.638, 23.763], [1.875, 2.528, 17.505], [3.541, 5.263, 22.296], [5.292, 7.926, 23.395], [2.005, 5.21, 18.021], [6.633, 1.891, 18.232], [4.952, 4.334, 13.719], [3.722, 2.512, 19.297], [0.046, 0.013, 22.295], [9.075, 6.081, 17.587], [3.045, 0.052, 14.455], [0.04, 3.828, 23.82], [5.291, 9.393, 22.007], [1.699, 1.736, 19.52], [5.287, 1.046, 19.635], [5.343, 6.047, 19.466], [10.35, 9.54, 18.433], [5.531, 5.083, 15.579], [9.069, 0.491, 17.987], [0.043, 6.639, 23.762], [3.544, 1.388, 23.769], [1.793, 4.142, 22.004], [5.914, 8.417, 16.921], [3.194, 9.216, 18.772], [8.795, 9.397, 22.003], [1.795, 1.416, 21.814], [8.796, 6.668, 21.808], [8.792, 2.676, 23.389], [0.043, 9.08, 23.82], [8.846, 1.467, 19.627], [7.04, 3.827, 23.816], [5.289, 1.414, 21.808], [7.044, 1.387, 23.76], [1.911, 6.342, 19.658], [3.411, 3.823, 17.688], [5.292, 6.665, 21.811], [6.555, 3.397, 15.881], [5.291, 2.677, 23.39], [8.792, 4.145, 22.001], [8.798, 1.417, 21.807], [0.042, 5.262, 22.294], [1.795, 6.664, 21.811], [7.043, 0.01, 22.294], [0.016, 0.294, 20.158], [3.542, 3.83, 23.822], [9.059, 8.412, 19.326], [7.042, 5.262, 22.294], [3.542, 0.012, 22.3], [10.491, 5.695, 20.066], [4.326, 1.963, 16.554], [1.721, 0.169, 18.22], [3.553, 5.193, 20.208], [3.399, 0.166, 20.215], [1.795, 9.391, 22.002], [8.794, 7.929, 23.391], [7.11, 0.454, 20.259], [3.542, 6.637, 23.766], [0.043, 1.388, 23.766], [5.29, 4.143, 22.0], [5.174, 4.915, 17.78], [7.043, 9.078, 23.82], [10.419, 8.728, 16.54], [9.171, 3.068, 11.332], [4.914, 7.046, 15.881], [3.201, 9.238, 16.765], [7.494, 7.78, 15.79], [3.119, 4.201, 13.674], [2.07, 2.78, 14.474], [2.567, 7.297, 15.406], [7.394, 5.486, 14.46], [9.532, 7.186, 16.044], [0.096, 9.846, 14.012], [2.495, 5.936, 13.227], [7.388, 1.226, 14.764], [7.119, 5.341, 20.174], [6.218, 1.606, 16.41], [10.328, 1.512, 13.45], [0.063, 4.187, 17.33], [7.686, 1.245, 12.321], [1.541, 8.241, 13.468], [8.612, 3.147, 13.552], [6.584, 7.352, 18.537], [7.552, 7.123, 13.675], [9.289, 7.832, 14.127], [0.472, 6.159, 15.648], [5.939, 10.233, 16.098], [5.139, 9.87, 18.544]]}, "structure_after_r2SCAN": {"cell_angstrom": [10.5, 10.5, 29.0], "elements": "O O O O O O O O O Si O O Si Si O Si Si Si O O O O O O O Si O O O O O Si O O O O O O O O O O Si Si Si O Si O O O Si O O O Si Si O O Si Si Si O Si O Si Si O O Si O Si Si O Hf O O Hf Hf Hf O O Hf Hf O O O O Hf O O O O Hf Hf Hf Hf Hf O O O O Hf Hf O O O Hf O Hf O O O Hf Hf O O Hf O O Hf O Hf O O O Hf Hf O O O O O O Hf O O O O O O O O O O O Ta O Ca O Ta Ca O O O Ta O Ca O O Ca O Ta O O O O", "tags": "0110111011010100010100100010011100100001110011011111110100010000010011112111221212211112112211111122211222221222112122222212122111112212221211111111111111111111111111", "positions_angstrom": [[2.528, 2.356, 7.716], [4.212, 9.132, 12.363], [9.363, 0.428, 10.393], [9.384, 2.866, 5.443], [1.552, 2.163, 9.988], [1.367, 7.901, 18.826], [3.48, 4.396, 15.675], [5.701, 1.542, 8.101], [4.342, 2.033, 10.246], [2.348, 8.44, 9.603], [9.777, 0.232, 5.713], [2.428, 7.516, 10.939], [1.121, 2.605, 8.49], [6.756, 0.406, 13.333], [4.651, 5.591, 5.174], [5.046, 5.304, 8.328], [5.757, 1.38, 6.489], [10.001, 9.623, 9.686], [10.267, 6.33, 7.529], [5.203, 0.874, 13.172], [6.161, 8.542, 7.831], [0.676, 4.146, 8.334], [5.737, 7.062, 12.806], [8.3, 8.687, 6.162], [2.06, 7.514, 8.314], [2.782, 2.344, 6.098], [2.805, 0.75, 11.851], [6.246, 7.569, 5.388], [6.214, 5.723, 7.296], [9.53, 8.212, 10.383], [1.154, 9.558, 9.736], [1.666, 7.002, 12.287], [2.756, 3.814, 5.41], [6.211, 10.37, 6.014], [7.106, 2.031, 10.026], [10.495, 1.789, 7.649], [9.468, 9.701, 8.168], [2.093, 6.323, 6.004], [4.251, 1.66, 5.875], [3.834, 9.051, 9.271], [0.728, 0.644, 15.566], [6.064, 8.557, 10.52], [6.706, 8.83, 6.334], [8.045, 3.649, 6.03], [3.779, 0.082, 12.944], [2.844, 3.356, 11.933], [3.29, 5.213, 5.992], [8.19, 6.546, 11.898], [10.004, 3.072, 15.246], [4.846, 6.64, 9.225], [2.878, 2.078, 10.927], [5.556, 4.044, 9.19], [6.806, 9.261, 13.034], [0.299, 6.316, 11.747], [1.117, 7.121, 7.043], [8.432, 1.698, 10.918], [1.428, 1.684, 5.449], [7.371, 4.934, 5.202], [9.78, 4.975, 8.295], [0.461, 1.962, 14.592], [6.162, 5.963, 5.691], [6.855, 2.518, 6.053], [9.676, 9.382, 6.597], [8.59, 4.231, 7.47], [10.389, 1.69, 6.017], [5.242, 8.218, 9.14], [3.717, 4.89, 7.522], [0.492, 8.458, 6.352], [5.643, 8.492, 12.075], [9.263, 5.56, 9.715], [5.683, 2.44, 9.426], [9.463, 6.653, 10.889], [3.509, 8.714, 23.615], [2.608, 0.559, 16.175], [10.346, 2.42, 19.201], [3.795, 7.128, 19.012], [1.76, 2.313, 23.185], [1.76, 7.562, 23.183], [8.643, 6.234, 19.316], [7.012, 6.273, 23.552], [1.885, 2.312, 17.402], [3.509, 4.898, 22.084], [5.26, 7.561, 23.184], [1.935, 4.986, 17.848], [6.684, 1.648, 18.154], [4.889, 4.16, 13.653], [3.68, 2.18, 19.208], [0.013, -0.352, 22.084], [9.077, 5.779, 17.37], [3.052, -0.034, 14.342], [0.008, 3.463, 23.608], [5.259, 9.028, 21.795], [1.639, 1.426, 19.388], [5.256, 0.726, 19.462], [5.342, 5.813, 19.323], [10.335, 9.249, 18.235], [5.51, 4.828, 15.506], [9.006, 0.154, 17.769], [0.011, 6.274, 23.551], [3.511, 1.023, 23.557], [1.76, 3.777, 21.793], [5.977, 8.201, 16.783], [3.171, 8.934, 18.55], [8.762, 9.032, 21.791], [1.762, 1.051, 21.603], [8.763, 6.303, 21.597], [8.76, 2.311, 23.178], [0.011, 8.715, 23.609], [8.752, 1.135, 19.403], [7.007, 3.462, 23.604], [5.257, 1.049, 21.597], [7.011, 1.022, 23.548], [1.872, 6.085, 19.47], [3.395, 3.632, 17.721], [5.26, 6.3, 21.6], [6.592, 3.174, 15.765], [5.258, 2.312, 23.178], [8.759, 3.78, 21.79], [8.766, 1.052, 21.595], [0.009, 4.897, 22.083], [1.762, 6.299, 21.6], [7.01, -0.354, 22.082], [-0.031, -0.038, 19.958], [3.51, 3.464, 23.611], [9.086, 8.087, 19.136], [7.009, 4.897, 22.083], [3.51, -0.354, 22.089], [10.464, 5.372, 19.858], [4.362, 1.724, 16.507], [1.689, -0.084, 18.048], [3.522, 4.83, 19.932], [3.38, -0.179, 20.024], [1.763, 9.026, 21.791], [8.761, 7.564, 23.18], [7.073, 0.067, 20.062], [3.51, 6.272, 23.555], [0.01, 1.022, 23.555], [5.258, 3.778, 21.789], [5.188, 4.657, 17.662], [7.01, 8.713, 23.608], [10.487, 8.452, 16.344], [9.115, 3.024, 11.386], [4.963, 6.825, 15.775], [3.19, 9.057, 16.567], [7.55, 7.595, 15.659], [3.049, 4.066, 13.664], [1.998, 2.605, 14.428], [2.592, 7.206, 15.254], [7.371, 5.282, 14.36], [9.628, 6.893, 15.846], [-0.008, 9.659, 13.907], [2.497, 5.825, 13.159], [7.396, 1.036, 14.672], [7.096, 5.018, 19.978], [6.239, 1.39, 16.314], [10.283, 1.309, 13.318], [0.05, 3.88, 17.222], [7.676, 1.055, 12.229], [1.538, 8.14, 13.396], [8.484, 3.018, 13.55], [6.608, 7.082, 18.4], [7.497, 6.948, 13.623], [9.319, 7.554, 13.999], [0.574, 5.891, 15.467], [5.978, 10.021, 15.979], [5.137, 9.556, 18.371]]}, "run_times": ["melt and quench of 2 cells with the learned potential PET-MAD, 64 runs (166 atoms): 2,098 to 5,606 s each on 4 vCPUs (AMD EPYC, Intel Xeon).", "r²SCAN relaxation, 128 runs (166 atoms): 123 to 838 s each on 16 vCPUs (AMD EPYC, Intel Xeon).", "HSE06 single point, 4 runs (166 atoms): 647 to 908 s each on 16 vCPUs (AMD EPYC, Intel Xeon)."]}